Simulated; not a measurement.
{"formula": "Mg3(AsO4)2", "space_group": "P2_1/c", "property": "Seebeck coefficient against doping and temperature", "of": {"carriers": "holes"}, "method": {"name": "Boltzmann equation at a constant relaxation time, on HSE06's bands with spin–orbit coupling, as our own script fitted them to its levels and r²SCAN's", "program": "The DFT code and BoltzTraP2 26.3.1", "known_error": "In our only tests with gaps over 1 eV in r²SCAN, on three oxides and TiCoSb, whose gaps reach 2.2 eV, it fell short of all 14 measured coefficients, typically by a third. Our checks add no k-points between the lines that a note describes, so a value can occasionally be off by several times what they show, above all where many bands cross near an edge, as in a supercell."}, "notes": ["Each mass is that of one parabolic band with as many holes and the same conductivity or Seebeck coefficient.", "The values without an axis are for grains of all orientations side by side. In so low a symmetry the axes are the conductivity's principal ones, which are found anew at each doping and temperature.", "While one sign of carrier conducts, the coefficient depends on how the relaxation time changes with energy, and not on its length. The second set of values has scattering in proportion to the density of states, which in doped crystals missed measurements by more, nearly always falling short, and sometimes had the wrong sign.", "Doping only moves the Fermi level in the static crystal's bands, which is crude at 10²¹ per cm³. Phonon drag and polarons are left out, and whether the crystal can be so doped or so heated isn't calculated.", "The remaining notes are on the crystal's structure and ground state.", "The gap in r²SCAN is typically 20 to 30% too narrow, by our tests."], "caution": "Some of these results are doubtful; see the notes after them.", "values": {"net_doping_per_cm3": [1e+18, 1e+19, 1e+20, 1e+21], "seebeck_coefficient_microvolt_per_K": {"300 K": [829, 631, 433, 234], "600 K": [866, 667, 469, 269], "900 K": [889, 690, 492, 292]}, "seebeck_coefficient_with_scattering_by_density_of_states_microvolt_per_K": {"300 K": [803, 605, 407, 214], "600 K": [860, 662, 463, 264], "900 K": [890, 691, 493, 294]}, "seebeck_coefficient_by_axis_microvolt_per_K": {"best conducting": {"300 K": [826, 628, 429, 230], "600 K": [858, 660, 461, 261], "900 K": [877, 679, 480, 280]}, "second": {"300 K": [852, 654, 456, 258], "600 K": [887, 689, 490, 290], "900 K": [912, 714, 515, 316]}, "third": {"300 K": [null, null, null, null], "600 K": [null, null, null, null], "900 K": [null, null, null, null]}}, "conductivity_over_relaxation_time_1e18_per_ohm_m_s": {"300 K": [0.0032, 0.032, 0.32, 3.1], "600 K": [0.0022, 0.022, 0.21, 2.1], "900 K": [0.0016, 0.016, 0.16, 1.5]}, "conductivity_over_relaxation_time_by_axis_1e18_per_ohm_m_s": {"best conducting": {"300 K": [0.0077, 0.076, 0.76, 7.3], "600 K": [0.0049, 0.049, 0.49, 4.7], "900 K": [0.0034, 0.034, 0.34, 3.3]}, "second": {"300 K": [0.0013, 0.013, 0.13, 1.3], "600 K": [0.001, 0.01, 0.1, 1.0], "900 K": [0.00083, 0.0083, 0.083, 0.81]}, "third": {"300 K": [null, null, null, null], "600 K": [null, null, null, null], "900 K": [null, null, null, null]}}, "fermi_level_below_the_valence_band_top_eV": {"300 K": [-0.2, -0.14, -0.08, -0.01], "600 K": [-0.44, -0.32, -0.2, -0.08], "900 K": [-0.7, -0.52, -0.34, -0.16]}, "conductivity_mass_in_electron_masses": {"300 K": [8.7, 8.7, 8.8, 9.1], "600 K": [13, 13, 13, 14], "900 K": [18, 18, 18, 19]}, "seebeck_mass_in_electron_masses": {"300 K": [13, 13, 13, 13], "600 K": [8.9, 8.9, 8.9, 8.5], "900 K": [7.1, 7.1, 7.1, 6.9]}, "highest_power_factor_over_relaxation_time_1e10_W_per_m_K2_s": {"300 K": 17, "600 K": 15, "900 K": 13}, "doping_at_that_power_factor_per_cm3": {"300 K": 1e+21, "600 K": 1e+21, "900 K": 1e+21}, "seebeck_coefficient_at_that_power_factor_microvolt_per_K": {"300 K": 234, "600 K": 269, "900 K": 292}, "gap_of_these_bands_eV": 5.98}, "structure": {"cell": {"a": 5.313, "b": 8.326, "c": 9.012, "beta": 120.39}, "sites": [["Mg", "2a", 0, 0, 0], ["Mg", "4e", 0.0028, 0.1428, 0.6033], ["As", "4e", 0.349, 0.6961, 0.3054], ["O", "4e", 0.1727, 0.6244, 0.7413], ["O", "4e", 0.2014, 0.5654, 0.1403], ["O", "4e", 0.2652, 0.6474, 0.4573], ["O", "4e", 0.2899, 0.199, 0.115]], "relaxed_in": "r²SCAN", "starting_structure": "a calculated one from the Materials Project"}, "ground_state": {"method": "r²SCAN", "program": "dft", "energy_above_hull_meV_per_atom": 7, "magnetic_order": "none"}, "notes_on_the_results": {"notes": ["The holes are so heavy that they may hop rather than move in bands, which the calculation assumes.", "The bands are r²SCAN's, corrected by a fit to HSE06's own levels at 37 k-points. Near the edges the fit misses a point that is left out of it by about 3 meV, on average.", "The bands have a gap of 5.98 eV, against a gap of 4.75 eV in r²SCAN with spin–orbit coupling.", "Within 0.3 eV of their top, the valence bands have maxima at the zone-boundary point k = (0, 0, 0.5) (one valley, shared by 2 bands), at the zone-boundary point k = (0, 0.5, 0.5) (one valley, shared by 2 bands, 0.03 eV lower), at the zone-boundary point k = (0.5, 0, −0.5) (one valley, 0.10 eV lower), at the zone-boundary point k = (0.5, 0, −0.5) (one valley, 0.14 eV lower) and further off at other points. Here k is in the reciprocal axes of the conventional cell. Valleys with a barrier of under 15 meV between them count as one. Where two bands cross, the interpolation can make the crossing look like a valley.", "The sums count the calculated bands' states within 1.2 eV of the band edges, with BoltzTraP2's limit on the Fermi function's argument (fd._FD_XMAX) set to 60. For the second set, our script finds the mean squared velocity at each energy in bins of 0.005 meV, on up to eight randomly shifted k-meshes.", "BoltzTraP2 interpolated the bands from 413 k-points that symmetry leaves distinct, and misses further points near the edges by about 2 meV. The crystal's lattice planes lie up to 8.3 Å apart, so each k-point near a band edge was put on a line of 16 across the zone, at right angles to those planes. As a check, the sums were repeated with lines of half as many, and with a Fourier series that is smoother from one line to the next, each time with other random shifts. That changes the given tables of Seebeck coefficients and conductivities by 2% or less, with a coefficient's size taken as at least 86 μV/K and at most 500. Any that it changes by over 5%, or doesn't give, is null, as is an axis's coefficient wherever its conductivity is. So is any mass or power factor that rests on one, or itself changes by over 10%, or whose best doping isn't settled.", "The highest power factor is sought among the dopings of 10¹⁷ to 10²¹ per cm³ that give the coefficient the carriers' own sign, and leave the Fermi level within 0.5 eV of the gap. At 300, 600 and 900 K it is still rising at one of those limits.", "The remaining notes are on the crystal's structure and ground state.", "The crystal lies 7 meV per atom above another structure of this formula, one from the Materials Project in space group I-4."]}, "run_times": {"this_property": ["r²SCAN+SOC single point with band energies, 5 runs (26 atoms, 36 k-points): from 10 s (bands at 7 k-points) to 75 s (bands at 51 k-points) on 16 vCPUs, summing to 4.0 min.", "Gaussian-process model of a hybrid's correction to the bands, 3 runs: 1 to 2 s each on 4 vCPUs (AMD EPYC), summing to 4 s.", "HSE06+SOC single point with band energies, 4 runs (26 atoms, 12 k-points, light settings): from 1.8 min to 2.4 min (both of those: bands at 9 k-points) on 32 vCPUs (Intel Xeon), summing to 8.0 min.", "r²SCAN+SOC single point with band energies, 4 runs (26 atoms, 36 k-points, bands at 68 k-points): 58 s to 2.2 min each on 16 vCPUs (Intel Xeon), summing to 6.7 min.", "BoltzTraP2, band interpolation and Boltzmann transport, 3 runs (26 atoms, 22 bands): from 35 s (413 irreducible k-points) to 38 s (292 irreducible k-points) on 4 vCPUs (AMD EPYC), summing to 1.8 min.", "BoltzTraP2, band interpolation and search for valleys (26 atoms, 22 bands, 147 irreducible k-points): 5 s on 4 vCPUs (AMD EPYC).", "Together these used 7.2 vCPU-hours."]}}